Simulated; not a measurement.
{"formula": "TiIn", "space_group": "P4/mmm", "property": "magnetic ground state among collinear orders", "method": {"name": "r²SCAN", "program": "dft", "known_error": "On metals with no moment on V to Ni or in an f shell in our tests, it told rightly whether a magnet has a net moment or is an antiferromagnet in 4 of 7, gave moments to 7 of 18 that have no magnetic order, and made weak magnets' moments several times too large. Its competing phases and elements may have used one too. Put on one zero, their energies agreed within 0.13 meV per atom in nine of ten, but about one magnetic run in fifty ended in another state."}, "notes": ["The moments are spins alone, and a site's is that within a sphere whose radius is about 0.4 of its atom's shortest bond."], "caution": "Some of these results are doubtful; see the notes after them.", "structure": {"cell": {"a": 2.981, "c": 4.355}, "sites": [["Ti", "1a", 0, 0, 0], ["In", "1d", 0.5, 0.5, 0.5]], "relaxed_in": "r²SCAN", "starting_structure": "a calculated one from the Materials Project"}, "values": {"magnetic_order": "antiferromagnetic", "kind_of_order_is_decided_in_this_method": true, "net_moment_μB_per_formula_unit": 0.0, "site_moments_μB": {"Ti": [1.07, -1.07]}, "list_of_orders": [{"order": "the ground state's order (spins opposed in half of the Ti–Ti pairs at 2.98 Å and none at 4.35 Å)", "energy_meV_per_magnetic_atom": -26}, {"order": "spins opposed in all of the Ti–Ti pairs at 2.98 Å and all at 4.35 Å (0.8 μB on Ti)", "energy_meV_per_magnetic_atom": -22}, {"order": "spins opposed in none of the Ti–Ti pairs at 2.98 Å and all at 4.35 Å (0.5 μB on Ti)", "energy_meV_per_magnetic_atom": -6.4}, {"order": "spins opposed in all of the Ti–Ti pairs at 2.98 Å and none at 4.35 Å (0.4 μB on Ti)", "energy_meV_per_magnetic_atom": -4.6}, {"order": "no moments", "energy_meV_per_magnetic_atom": 0}]}, "ground_state": {"method": "r²SCAN", "program": "dft", "energy_above_hull_meV_per_atom": 0}, "notes_on_the_results": {"notes": ["By their coarse meshes of k-points, the list's energies can be several meV off.", "Spins are opposed in half of the Ti–Ti pairs at 2.98 Å and in all at 4.22 Å. The spins form alternating (100) layers, 3.0 Å apart. Only some starts reach its moments, and DFT often gives such a metal moments that the real one lacks, so this one's may not be real.", "This is the lowest state found from 15 collinear starts. The list's distances and energies, per Ti, are from rougher runs with fewer k-points, on one structure close to the final one. With the two compared states relaxed and with the full k-points, this state lies 17.2 meV per Ti below the state without moments.", "In its magnetic order, a distortion strains the crystal by up to 0.5%, which is averaged out in the structure that is given."]}}